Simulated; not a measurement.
{"formula": "Mg3Cu2", "space_group": "P-3m1", "property": "Bader charges", "method": {"name": "r²SCAN, with Bader's analysis of the density", "program": "our DFT code", "known_error": "In our tests on over 100 crystals, our DFT code's and VASP's mean charges of an element differed by 0.01 e in the median, and by about 0.3 e at most, in perchlorates, where our DFT code's match a calculation with all the electrons."}, "notes": ["Sites are numbered by element in the order of the structure's list, and are given only where an element's atoms differ by 0.05 e or more.", "A Bader charge is not an oxidation state: in a salt it's usually smaller, and in an alloy it also counts how the atoms share the space.", "Our own script averages the atoms' charges, and gives any maximum of the density on a bond between two like atoms of a non-metal or metalloid to those atoms.", "Electrons between the atoms, as in an electride, count as an atom's unless the density has a maximum there."], "values": {"mean_charges_e": {"Mg": 1.45, "Cu": -2.17}, "charges_of_unlike_sites_e": {"Mg1": 1.51, "Mg2": 1.42}, "mean_basin_volumes_Å3": {"Mg": 7.7, "Cu": 33.4}}, "structure": {"cell": {"a": 4.401, "c": 5.358}, "sites": [["Mg", "1a", 0, 0, 0], ["Mg", "2d", "1/3", "2/3", 0.3508], ["Cu", "2d", "1/3", "2/3", 0.866]], "relaxed_in": "r²SCAN", "starting_structure": "a calculated one from the Alexandria database"}, "ground_state": {"method": "r²SCAN", "program": "our DFT code", "energy_above_hull_meV_per_atom": 101, "magnetic_order": "none"}, "notes_on_the_results": {"notes": ["The remaining notes are on the crystal's structure and ground state.", "Another structure of this formula, one from Alexandria in space group P4/mbm, lies 46 meV per atom below the crystal."]}, "run_times": {"this_property": ["Our DFT code, r²SCAN single point with Bader charges (5 atoms, 972 k-points): 9 s on 4 vCPUs (Intel Xeon)."]}}